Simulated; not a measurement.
{"formula": "Cs2Au2UTe4", "space_group": "C2/m", "property": "relaxed structure and formation energy", "method": {"name": "r²SCAN+rVV10", "program": "dft", "known_error": "On compounds of Pa to Cm in our tests, with or without rVV10, it missed over 50 measured formation enthalpies by 0.07 to 0.08 eV per atom and 147 volumes by 2.2% on average. Its competing phases and elements may have used any of our builds. Put on one zero, their energies agreed within 0.13 meV per atom in nine of ten, but about one magnetic run in fifty ended in another state."}, "notes": ["A learned potential took the relaxation's first steps, and DFT finished it. No distortion of lower symmetry was looked for, except any that an order of spins or orbitals brings, so the crystal may be unstable against one.", "The values with spin–orbit coupling rest on a further run, with no atom moved and the spins started along c. All the others leave it out. With Pa to Cm we haven't tested the coupling's effect on the formation energy against measurement, and it can differ much between functionals and between programs.", "The hull is built from a list of measured and predicted phases of these elements, in the same method. Most of those were relaxed by a learned potential and then loosely by DFT, which in a few left the potential's cell as it was.", "In our tests the cohesive energies of 22 transition metals missed by 0.4 eV per atom on average, and a compound carries its elements' errors in proportion.", "In our tests the cohesive energies of Th to Cm missed by up to 1 eV per atom.", "The states at the Fermi level are averaged over about 0.1 eV.", "A label such as Te1 counts that element's sites, in the structure's order.", "The formation energy is relative to bcc Cs, fcc Au, α-U and trigonal Te.", "Our list of phases has no other structure of this formula, so none was compared.", "A partly filled 5f shell has several states in r²SCAN, and a calculation can end in one that is up to 0.1 eV per atom above the lowest, with another gap and another ranking of the magnetic orders. In our tests, r²SCAN's volumes for metals with moments on uranium ran from 4% too small to 7% too large.", "The moments on uranium are the spins alone, without the orbital moment, which opposes the spin and is usually as large or larger. The real moments on uranium, and their order, may be quite different, and in many such metals they vanish.", "Uranium has no stable isotope, so this crystal is radioactive.", "r²SCAN+rVV10 can give a metal moments that are too large, or that the real one lacks, and can choose the wrong order."], "caution": "Some of these results are doubtful; see the notes after them.", "structure": {"cell": {"a": 18.765, "b": 4.607, "c": 8.246, "beta": 112.26}, "sites": [["Cs", "4i", 0.1449, 0, 0.612], ["Au", "4i", 0.3723, 0, 0.7917], ["U", "2a", 0, 0, 0], ["Te", "4i", 0.1834, 0, 0.1394], ["Te", "4i", 0.4903, 0, 0.2469]], "relaxed_in": "r²SCAN+rVV10", "before_relaxation": {"source": "a calculated one from the Alexandria database", "space_group": "C2/m", "cell": {"a": 19.601, "b": 4.65, "c": 8.413, "beta": 114.04}, "sites": [["Cs", "4i", 0.1468, 0, 0.6256], ["Au", "4i", 0.3756, 0, 0.7888], ["U", "2a", 0, 0, 0], ["Te", "4i", 0.1783, 0, 0.1449], ["Te", "4i", 0.4906, 0, 0.2415]]}}, "values": {"formation_energy_eV_per_atom": -0.883, "energy_above_hull_meV_per_atom": 23, "cohesive_energy_eV_per_atom": 3.68, "band_gap_eV": 0.0, "states_at_fermi_level_per_eV_per_atom": 0.28, "unenhanced_sommerfeld_coefficient_mJ_per_K2_per_mol_of_atoms": 0.66, "density_g_per_cm3": 7.09, "volume_Å3_per_atom": 36.65, "magnetic_order": "antiferromagnetic", "kind_of_order_is_decided_in_this_method": false, "net_moment_μB_per_formula_unit": 0.0, "formation_energy_with_spin_orbit_eV_per_atom": -0.877, "band_gap_with_spin_orbit_eV": 0.0, "states_at_fermi_level_with_spin_orbit_per_eV_per_atom": 0.31, "dimensions_of_bonding": 3, "is_polar": false, "nearest_neighbours_Å": {"Au–Te": 2.68, "U–Te": 3.12, "Cs–Te": 3.86}, "neighbours": {"Cs": "8 Te at 3.86 to 4.22 Å and 3 Au (1 at 3.95 and 2 at 3.96 Å)", "Au": "4 Te (2 at 2.68, 1 at 2.71 and 1 at 3.56 Å) and 2 U at 3.30 Å [AuTe₃ trigonal plane]", "U": "6 Te (4 at 3.12 and 2 at 3.19 Å) and 4 Au at 3.30 Å [UTe₆ octahedron, angles 85 to 95°]", "Te1": "2 Au at 2.68 Å (119° apart), 1 U at 3.19 Å and 4 Cs (2 at 3.86, 1 at 4.13 and 1 at 4.22 Å)", "Te2": "2 Au at 2.71 and 3.56 Å, 2 U at 3.12 Å and 4 Cs (2 at 3.92 and 2 at 4.02 Å)"}, "lowest_mixture_of_other_formulas": [{"formula": "CsAuUTe3", "space_group": "Cmcm", "share_of_atoms": 0.667, "formation_energy_eV_per_atom": -0.964, "structure_is_from": "the Materials Project"}, {"formula": "CsAuTe", "space_group": "Pmma", "share_of_atoms": 0.333, "formation_energy_eV_per_atom": -0.791, "structure_is_from": "the Materials Project"}], "energy_above_that_mixture_meV_per_atom": 23}, "notes_on_the_results": {"notes": ["Through its 4 Te, Au shares faces with 2 U, an edge with 1 Au, and corners with 2 Au (Au–Te–Au 119°). Through its 6 Te, U shares faces with 4 Au, and edges with 2 U. That count leaves out Cs.", "The magnetic order is undecided, since the lowest states are too close to rank with confidence.", "It has no gap, as the valence and conduction bands overlap, by at least 0.46 eV. DFT can miss strong correlation in the 5f bands of uranium, so the real states at the Fermi level may be quite different.", "With spin–orbit coupling it has no gap, as the valence and conduction bands overlap by at least 0.40 eV. Without it there is none, as they overlap by at least 0.46 eV. The two overlaps come from different k-points, so a change in them needn't all be the coupling's."]}, "run_times": {"relaxation_and_ground_state": ["The learned potential PET-OMat, first guess at the structure, which DFT may not use (9 atoms): 13 s on 4 vCPUs (AMD EPYC).", "r²SCAN+rVV10 single point (9 atoms, 36 k-points, spin-polarised): 42 s on 4 vCPUs (Intel Xeon).", "r²SCAN+rVV10 single point, 14 runs (light settings): from 6 s (9 atoms, 135 k-points) to 9.7 min (36 atoms, 40 k-points, spin-polarised) on 16 vCPUs, summing to 21 min.", "r²SCAN+rVV10 relaxation, 3 runs (spin-polarised): from 3.2 min (9 atoms, 288 k-points, 4 steps) to 15 min (18 atoms, 144 k-points, 4 steps) on 16 vCPUs (Intel Xeon), summing to 31 min.", "r²SCAN+rVV10 single point with band energies, 2 runs (18 atoms, 144 k-points, spin-polarised): 92 s (bands at 23 k-points) and 2.2 min (bands at 131 k-points) on 16 vCPUs (Intel Xeon).", "r²SCAN+rVV10 single point with density of states (18 atoms, 40 k-points, 320-point k-mesh for the density of states, spin-polarised): 40 s on 16 vCPUs (AMD EPYC).", "r²SCAN+rVV10+SOC single point with density of states (18 atoms, 40 k-points, 320-point k-mesh for the density of states): 4.7 min on 16 vCPUs (Intel Xeon).", "r²SCAN+rVV10+SOC single point with band energies (18 atoms, 40 k-points, bands at 10 k-points): 2.4 min on 16 vCPUs (Intel Xeon).", "Together these used 17 vCPU-hours."]}}